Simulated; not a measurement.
{"formula": "Zr2FeNiIr2Al2", "space_group": "P-4m2", "property": "surface energy and work function", "of": {"face": "(0 0 1)", "terminations": ["NiIr, with ZrAl at 1.55 Å beneath it as cut", "ZrAl, with FeIr at 1.53 Å beneath it as cut"]}, "method": {"name": "r²SCAN on a slab", "program": "dft", "known_error": "In our r²SCAN tests on four faces of Fe and Ni, work functions were 0.25 to 1.0 eV too low, and Fe's mean surface energy matched measurement; other magnets' are untested."}, "notes": ["The slab was started in the crystal's magnetic order, and no other was tried at the face.", "The surface stress is rough: in our test on one face of a metal, it went from 0.8 to 1.9 N/m with the mesh and the thickness.", "The moments are sizes, for each element's outermost atoms, however deep those lie. Each is within a sphere whose radius is about 0.4 of its atom's shortest bond, so a change in that bond at the face changes the value by that alone.", "The cut breaks 10.2 Ir–Al (2.71 Å), 10.2 Ni–Al (2.71 Å), 10.2 Zr–Al (3.11 Å), 10.2 Zr–Ir (2.70 Å), 10.2 Zr–Ni (2.70 Å), 5.1 Fe–Ir (3.09 Å) and 5.1 Ni–Ir (3.09 Å) bonds per nm², for the two new faces together.", "The slab's two sides differ, so its energy and stress are their means, and any pair of numbers is in the order of the terminations.", "The slab is bare and stoichiometric. A learned potential (PET-OMat) chose its cut and starting positions, from which r²SCAN relaxed it, with its middle held. A reconstruction may have been missed, and no other thickness was tried.", "The values leave out spin–orbit coupling.", "The remaining notes are on the crystal's structure and ground state.", "r²SCAN puts the magnetic metals Cr, Fe and Co too low in energy beside many of their compounds, so one that has been made can seem unstable, most of all where that element is among its competing phases.", "r²SCAN can give a metal moments that are too large, or that the real one lacks, and can choose the wrong order."], "values": {"mean_surface_energy_J_per_m2": 2.42, "work_function_eV": [4.45, 3.53], "mean_tensile_surface_stress_averaged_over_directions_N_per_m": 3.0, "outer_atoms_move_out_from_slab_middle_A": [{"Ni": -0.16, "Ir": -0.16}, {"Al": -0.08, "Zr": 0.07}], "moment_within_spheres_of_topmost_atoms_μB": [{"Fe": 2.27}, {"Fe": 2.06}], "their_moment_within_spheres_in_the_crystal_μB": [{"Fe": 1.86}, {"Fe": 1.86}]}, "structure": {"cell": {"a": 4.424, "c": 6.171}, "sites": [["Zr", "2g", 0, 0.5, 0.25], ["Fe", "1a", 0, 0, 0], ["Ni", "1c", 0.5, 0.5, 0.5], ["Ir", "1b", 0.5, 0.5, 0], ["Ir", "1d", 0, 0, 0.5], ["Al", "2g", 0, 0.5, 0.7536]], "relaxed_in": "r²SCAN", "starting_structure": "a calculated one from the Open Quantum Materials Database", "slab": {"atoms": 32, "thickness_A": 12.3, "surface_cell": {"a": 6.26, "b": 6.26, "gamma": 90.0}}}, "ground_state": {"method": "r²SCAN", "program": "dft", "energy_above_hull_meV_per_atom": 67, "magnetic_order": "antiferromagnetic"}, "notes_on_the_results": {"notes": ["Another cut of this face gives 2.33 J/m²."]}, "run_times": {"this_property": ["The learned potential PET-OMat, first guess at the structure, which DFT may not use (16 atoms): 12 s on 4 vCPUs (AMD EPYC).", "The learned potential PET-OMat, screening and relaxations of candidate slabs, 4 runs (at most 96 atoms): from 26 s (1 face) to 3.4 min (12 faces) on 16 vCPUs (AMD EPYC), summing to 5.2 min.", "r²SCAN relaxation in a fixed cell, 5 runs (spin-polarised, cell with vacuum): from 75 s (32 atoms, 36 k-points, 5 steps) to 7.5 min (48 atoms, 25 k-points, 8 steps) on 16 vCPUs, summing to 20 min.", "r²SCAN single point, 8 runs (spin-polarised): from 74 s (16 atoms, 891 k-points) to 10 min (16 atoms, 1,064 k-points) on 16 vCPUs, summing to 39 min.", "Together these used 17 vCPU-hours.", "These runs were for 5 cuts of its faces together."]}}